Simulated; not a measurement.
{"formula": "PtSe", "space_group": "R-3m", "property": "optical response and colour of a metal", "method": {"name": "r²SCAN+rVV10", "program": "dft", "known_error": "In our tests on 21 metals, its reflectance near 633 nm missed the measured one by 4 percentage points in the median, but by 19 to 28 in copper, TiN and AuAl₂, and in an earlier test by 38 in VN."}, "notes": ["The spectrum is that of independent particles, without local fields or spin–orbit coupling. The free electrons' damping isn't calculated, but taken as 0.1 eV. The transitions between bands are smeared by 0.1 eV, and their lifetimes, which would smooth peaks and dips, are left out.", "A reflectance is a flat surface's at normal incidence, and the colour is that of its mirror reflection in daylight. They and ε are means over polarisations. The film is free-standing and has that mean ε, and the sunlight is AM1.5G. The sphere is far smaller than the wavelength, and a value for a range is a mean over photon energy. The dip is the lowest clear local minimum from 390 to 750 nm, and its place is only rough.", "Local fields would change ε most for light polarised perpendicular to its layers.", "The lowest plasmon is taken as the first energy at which ε₁ rises through zero with an ε₂ under 2, or under 5 if that zero is sharp. The strongest peak of energy loss can lie far higher. Over 8 eV ε₁ often grazes zero, so the plasmon can be many eV wide, and another zero could have counted. Its energy hasn't been tested against measurement."], "caution": "The crystal's structure or ground state is in some doubt; see the notes after the results.", "structure": {"cell": {"a": 3.743, "c": 19.433}, "sites": [["Pt", "6c", 0, 0, 0.1256], ["Se", "6c", 0, 0, 0.4007]], "relaxed_in": "r²SCAN+rVV10", "starting_structure": "a calculated one from the Alexandria database"}, "values": {"unscreened_plasma_energy_of_free_electrons_eV": 5.85, "least_unscreened_plasma_energy_over_polarisations_eV": 4.66, "polarisation_of_plasmon_and_onset": "across c", "lowest_plasmon_eV": 16.09, "interband_onset_eV": null, "reflectance_percent": {"450 nm": 61, "550 nm": 57, "633 nm": 49, "650 nm": 48}, "permittivity_at_633_nm": {"ε1": 2.8, "ε2": 18}, "dip_in_reflectance": {"wavelength_nm": 650, "reflectance_percent": 48}, "interband_ε2": {"0.5 eV": 32, "0.75 eV": 17, "1 eV": 22, "1.25 eV": 24, "1.5 eV": 20, "2 eV": 18, "3 eV": 8.1, "5 eV": 7.8}, "colour_CIELAB": {"L*": 80, "a*": -4, "b*": -5, "C*": 6}, "sunlight_absorbed_by_an_opaque_piece_percent": 39, "daylight_through_a_10_nm_film_percent": 20, "width_of_hyperbolic_range_eV": 0.0, "absorption_of_a_small_sphere_in_water_um2_per_um3": {"400 to 700 nm": 17, "700 to 1350 nm": 6.5}, "mean_interband_ε2_from_800_to_2500_nm": 22}, "ground_state": {"method": "r²SCAN+rVV10", "program": "dft", "energy_above_hull_meV_per_atom": 65, "magnetic_order": "none"}, "notes_on_the_results": {"notes": ["The free electrons' plasma energy is 5.85 eV (6.4 across c and 4.7 along c). The plasmon is given for light polarised across c, where the crystal conducts best. That polarisation's ε₁ first rises through zero at 1.91 eV, but with an ε₂ of 18 that is too damped to count as a plasmon. The lowest zero that is sharp, or has little loss, is the plasmon at 16.09 eV.", "Up to 8 eV, the mean ε₂ of the transitions between bands has local peaks of 27 at 1.2 eV, 23 at 2.2 eV, 8.9 at 3.9 eV and 7.8 at 5.0 eV. For light polarised across c, the ε₂ of the transitions between bands is already over 1 at 0.3 eV, the lowest energy that is looked at, so no onset is given. A clear window, in which it stays under 1 just above the plasmon, is looked for only where the plasmon lies under 5 eV.", "At 633 nm, by axis, ε is 1.2 + 20i across c and 6.0 + 13i along c. Depending on the polarisation, it reflects 52% across c and 41% along c, a contrast of 11 points.", "Between 0.5 and 5 eV, a small sphere of it in water absorbs with its most prominent peak at 3.24 eV, where its cross-section for each volume is 49 μm² per μm³ and ε is −3.7 + 6.7i for the polarisation that absorbs most. The sphere's plasmon needs ε₁ near −3.5 and a small ε₂.", "From 6.17 eV to 8 eV, the highest that is looked at, ε₁ is negative for one polarisation and positive for another, and that is the widest of several such stretches. But to count as hyperbolic it has to be larger in size than ε₂ in both, and no such range is 0.05 eV wide. Within that stretch it comes nearest at 7.32 eV, where ε is −1.2 + 4.1i across c and 1.0 + 4.8i along c.", "The remaining notes are on the crystal's structure and ground state.", "Another structure of this formula, one built by analogy with a form of PdSe, in space group P4_2/m, lies 40 meV per atom below the crystal."]}, "run_times": {"this_property": ["r²SCAN+rVV10 single point with independent-particle optics (4 atoms, 864 k-points, 69 bands, k·p interpolation between the k-points): 38 s on 4 vCPUs (AMD EPYC)."]}}